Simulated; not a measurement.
{"formula": "LiBrO4·H2O", "space_group": "C2/c", "property": "orbital make-up of the electronic states", "method": {"name": "r²SCAN, with Löwdin's projections of the states", "program": "our DFT code", "known_error": "In our tests on 61 crystals, our DFT code and VASP agreed within 0.05 eV on a centre and 1 point on a share nine times in ten, but another choice of orbitals often changes a share by 10 to 60% of itself, and typically moves a centre by 0.1 eV, or by 0.3 for an early metal's d and 0.7 for a metal's p."}, "notes": ["Our DFT code projects the states on free atoms' orbitals, made orthogonal by Löwdin's method, and our own script averages over energy, so counts and shares are approximate.", "A shell's centre is the mean energy of the middle 80% of its filled states, over all its element's atoms, and its marks are the means around their 10% and 90% points. Its count includes its share of the bonds, so a formally empty shell has one too.", "What a shell has below the lowest energy that is counted, as in the 2s bands of N, O and F, is left out, so its count can be short.", "Energies are from the valence-band top, and states are counted down to −12 eV. A shell may have gaps between its marks, so its centre is a mean and needn't be a level. Weight in a distant band can pull a mark far out, and the centre too.", "The shares of the highest filled and the lowest empty state are means over any states that are degenerate with them. Those within 0.3 eV can differ, since a flatter band nearby can outweigh that state.", "These states are calculated without spin–orbit coupling, which would split Br 4p.", "The remaining notes are on the crystal's structure and ground state.", "The gap in r²SCAN is typically 20 to 30% too narrow, by our tests."], "caution": "Some of these results are doubtful; see the notes after them.", "values": {"filled_shells": {"H 1s": {"electrons_per_atom": 0.4, "centre_eV": -5.88, "lower_mark_eV": -6.7, "upper_mark_eV": -3.0}, "Br 4p": {"electrons_per_atom": 1.7, "centre_eV": -6.07, "lower_mark_eV": -6.5, "upper_mark_eV": -4.6}, "O 2p": {"electrons_per_atom": 4.8, "centre_eV": -2.1, "lower_mark_eV": -6.2, "upper_mark_eV": -0.2}}, "shares_within_0.3_eV_of_the_valence_band_top_percent": {"O 2p": 99, "the rest": 1}, "shares_within_0.3_eV_of_the_conduction_band_bottom_percent": {"O 2p": 50, "H 1s": 2, "the rest": 47}, "shares_of_the_highest_filled_state_percent": {"O 2p": 99, "the rest": 1}, "shares_of_the_lowest_empty_state_percent": {"O 2p": 47, "H 1s": 3, "the rest": 51}}, "structure": {"cell": {"a": 14.497, "b": 5.511, "c": 10.567, "beta": 111.68}, "sites": [["Li", "4c", 0.25, 0.25, 0], ["Li", "4e", 0, 0.5739, 0.25], ["H", "8f", 0.096, 0.4417, 1.0119], ["H", "8f", 0.1413, 0.3743, 0.441], ["Br", "8f", 0.1312, 0.058, 0.2123], ["O", "8f", 0.0634, 0.179, 0.6521], ["O", "8f", 0.0645, 0.3008, 0.158], ["O", "8f", 0.1209, 0.4572, 0.9386], ["O", "8f", 0.1715, 0.0557, 0.3779], ["O", "8f", 0.2239, 0.0621, 0.1619]], "relaxed_in": "r²SCAN", "starting_structure": "a measured one from the Crystallography Open Database"}, "ground_state": {"method": "r²SCAN", "program": "our DFT code", "energy_above_hull_meV_per_atom": 171, "magnetic_order": "none"}, "notes_on_the_results": {"notes": ["The rest of the states lies in shells that aren't named, such as most elements' outer s, or in no orbital, as between the atoms. At the conduction-band bottom it is so large that the named shells are a poor description. Most metals' empty p shells aren't projected on, so their neighbours' counts and shares take in part of that weight.", "The remaining notes are on the crystal's structure and ground state.", "Learned potentials relaxed some other structures of this formula and put them higher, and DFT didn't calculate them, so one may still be lower."]}, "run_times": {"this_property": ["Our DFT code, r²SCAN single point with density of states (36 atoms, 75 k-points, 726-point k-mesh for the density of states): 70 s on 16 vCPUs (AMD EPYC)."]}}